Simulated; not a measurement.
{"formula": "YScAsSe", "space_group": "R3m", "property": "plasma frequency and Fermi velocity", "method": {"name": "r²SCAN", "program": "The DFT code and BoltzTraP2 26.3.1", "known_error": "In our tests on 28 metals, its plasma frequencies missed the measured ones by 13% in the median and were mostly too high, most of all in the magnets Fe and FeSn, at 1.7 and 2.6 times the measured."}, "notes": ["BoltzTraP2 interpolated the bands from 266 irreducible k-points. The sums over the Fermi surface are at 300 K, without spin–orbit coupling. The plasma frequency is Drude's, unscreened. All electrons are taken to have one mean free path λ, which isn't calculated. Correlations that make electrons heavier are left out."], "values": {"plasma_frequency_eV": 3.1, "rms_fermi_velocity_1e5_m_per_s": 3.76, "resistivity_times_mean_free_path_1e-16_ohm_m2": 20.5, "lowest_plasma_frequency_eV": 1.52, "highest_plasma_frequency_eV": 3.65, "resistivity_times_mean_free_path_along_best_axis_1e-16_ohm_m2": 15.3, "resistivity_times_mean_free_path_along_worst_axis_1e-16_ohm_m2": 61.8}, "structure": {"cell": {"a": 3.916, "c": 20.497}, "sites": [["Y", "3a", 0, 0, 0], ["Sc", "3a", 0, 0, 0.1803], ["As", "3a", 0, 0, 0.5826], ["Se", "3a", 0, 0, 0.7617]], "relaxed_in": "r²SCAN", "starting_structure": "a calculated one from the Alexandria database"}, "ground_state": {"method": "r²SCAN", "program": "dft", "energy_above_hull_meV_per_atom": 84, "magnetic_order": "none"}, "notes_on_the_results": {"notes": ["The plasma frequency is 3.65 eV in the ab plane and 1.52 along c, with a root mean square of 3.10. On their own k-mesh, these sums have 0.59 states per eV and atom at the Fermi level.", "The resistivity times λ is 15.3 × 10⁻¹⁶ Ω m² in the ab plane and 61.8 along c, with a harmonic mean of 20.5."]}, "run_times": {"this_property": ["r²SCAN single point with band energies, 3 runs (4 atoms, 500 k-points): from 18 s (bands at 266 k-points) to 26 s (bands at 320 k-points) on 4 vCPUs (Intel Xeon), summing to 64 s.", "BoltzTraP2, band interpolation and Boltzmann transport, 2 runs (4 atoms, 1 band): 3 s (98 irreducible k-points) and 3 s (266 irreducible k-points) on 4 vCPUs (AMD EPYC).", "Together these used 4.7 vCPU-minutes."]}}